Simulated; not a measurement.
{"formula": "PuV3O9", "space_group": "C2/c", "property": "orbital make-up of the electronic states", "method": {"name": "r²SCAN+U (U = 1 eV on Pu and 1 eV on V), with Löwdin's projections of the states", "program": "dft", "known_error": "We haven't tested it with a U on an f shell, and without a U another choice of orbitals often changes a share by 10 to 60% of itself, and typically moves a centre by 0.1 eV, or by 0.3 for an early metal's d and 0.7 for a metal's p."}, "notes": ["The DFT code projects the states on free atoms' orbitals, made orthogonal by Löwdin's method, and our own script averages over energy, so counts and shares are approximate.", "A shell's centre is the mean energy of the middle 80% of its filled states, over all its element's atoms, and its marks are the means around their 10% and 90% points. Its count includes its share of the bonds, so a formally empty shell has one too.", "What a shell has below the lowest energy that is counted, as in the 2s bands of N, O and F, is left out, so its count can be short.", "Energies are from the valence-band top, and states are counted down to −12 eV. A shell may have gaps between its marks, so its centre is a mean and needn't be a level. Weight in a distant band can pull a mark far out, and the centre too.", "The U lowers the filled states of the shell that it acts on and raises the empty ones, so these figures depend on its size.", "In reality the 5f states of Pu are much changed by spin–orbit coupling and by correlation, which are left out, so their figures are only a rough guide.", "The shares of the highest filled and the lowest empty state are means over any states that are degenerate with them. Those within 0.3 eV can differ, since a flatter band nearby can outweigh that state.", "The rest of the states lies in shells that aren't named, such as most elements' outer s, or in no orbital, as between the atoms. Most metals' empty p shells aren't projected on, so their neighbours' counts and shares take in part of that weight.", "The d shell of Pu is wide enough to take in part of the neighbours' states, so its weight in the filled states can be too high.", "The remaining notes are on the crystal's structure and ground state.", "The ground state's two gaps alone don't show whether spin–orbit coupling has inverted the bands.", "With spin–orbit coupling a gap in r²SCAN+U is usually too narrow, unless the bands are inverted, so it needn't be nearer the real one than the gap without.", "r²SCAN+U can choose the wrong magnetic order, or give one to a crystal that really has none."], "caution": "The crystal's structure or ground state is in some doubt; see the notes after the results.", "values": {"filled_shells": {"Pu 6d": {"electrons_per_atom": 1.1, "centre_eV": -4.78, "lower_mark_eV": -5.8, "upper_mark_eV": -3.2}, "Pu 5f": {"electrons_per_atom": 5.1, "centre_eV": -0.48, "lower_mark_eV": -2.9, "upper_mark_eV": 0.0}, "V 3d": {"electrons_per_atom": 2.9, "centre_eV": -5.31, "lower_mark_eV": -6.4, "upper_mark_eV": -3.9}, "O 2p": {"electrons_per_atom": 4.7, "centre_eV": -4.27, "lower_mark_eV": -6.0, "upper_mark_eV": -2.8}}, "shares_within_0.3_eV_of_the_valence_band_top_percent": {"Pu 5f": 90, "V 3d": 4, "O 2p": 4, "the rest": 1}, "shares_within_0.3_eV_of_the_conduction_band_bottom_percent": {"V 3d": 73, "O 2p": 18, "Pu 6d": 3, "Pu 5f": 3, "the rest": 3}, "shares_of_the_highest_filled_state_percent": {"Pu 5f": 89, "O 2p": 8, "V 3d": 2, "the rest": 1}, "shares_of_the_lowest_empty_state_percent": {"V 3d": 78, "O 2p": 15, "Pu 6d": 6, "the rest": 2}, "other_spins_edge_below_the_valence_band_top_eV": 2.52, "other_spins_edge_above_the_conduction_band_bottom_eV": 0.19, "top_and_bottom_have_opposite_spins": false}, "structure": {"cell": {"a": 15.457, "b": 7.432, "c": 10.856, "beta": 126.59}, "sites": [["Pu", "4c", 0.25, 0.25, 0], ["V", "4e", 0, 0.4506, 0.25], ["V", "8f", 0.1071, 0.1038, 0.1707], ["O", "4a", 0, 0, 0], ["O", "8f", 0.0591, 0.3123, 0.1862], ["O", "8f", 0.0952, 0.4214, 0.8925], ["O", "8f", 0.1473, 0.0264, 0.8205], ["O", "8f", 0.2086, 0.1377, 0.1604]], "relaxed_in": "r²SCAN+U (U = 1 eV on Pu and 1 eV on V)", "starting_structure": "a calculated one from the Alexandria database"}, "ground_state": {"method": "r²SCAN+U", "program": "dft", "energy_above_hull_meV_per_atom": 35, "magnetic_order": "ferromagnetic"}, "notes_on_the_results": {"notes": ["The remaining notes are on the crystal's structure and ground state.", "The ground state's moments on plutonium are the spins alone, without the orbital moments that spin–orbit coupling brings. The real moments on plutonium, and their order, may be quite different, or they may vanish.", "The electrons with a U may settle in several states, and this is the lowest that a search found in this cell."]}, "run_times": {"this_property": ["r²SCAN+U single point with density of states (26 atoms, 5×5×5 k-mesh, 9×9×9 k-mesh for the density of states, spin-polarised): 3.0 min on 16 vCPUs (AMD EPYC)."]}}